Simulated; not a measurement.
{"formula": "MnSb4S7", "space_group": "C2/m", "property": "phonon spectrum", "method": {"name": "harmonic phonons by finite displacements in r²SCAN+rVV10", "program": "Our DFT code for the forces and phonopy 4.13 for the dynamical matrices, with our own scripts for the force constants, their interpolation and the sums", "known_error": "In our tests of r²SCAN, 11 of 136 crystals with a measured structure had an imaginary mode, and in 7 crystals whose lowest mode was at 20i to 73i cm⁻¹, VASP's lay within 9 cm⁻¹ of it. Those tests had phonopy's usual interpolation, and not this one, which hasn't been tested against measurement. It's least sure for the softest sound waves, which it can make too stiff or too soft, above all in layers, chains or molecules."}, "notes": ["The force constants are from frozen waves at 8 distinct wavevectors, on a superlattice that is at least 7 Å across.", "Its magnetic state has less symmetry than its space group, as has any distortion that comes with it, which can split modes, and where it makes two kinds of one named point, the softer is listed.", "The LO–TO splitting is from Born charges and ε∞ found by perturbation theory in our DFT code with PBEsol+U, on the crystal as relaxed in PBEsol+U, with a U of 3.9 eV on Mn, so the longitudinal modes and the highest frequency are less sure than the rest.", "The optical frequencies at Γ are without the shift of the longitudinal modes.", "The zone's boundary is listed only where a wave doubles the cell.", "A negative frequency is an imaginary one.", "Wavevectors q are in the reciprocal axes of the conventional cell.", "The values leave out spin–orbit coupling.", "The remaining notes are on the crystal's structure and ground state.", "A non-collinear magnetic order, of which none was calculated, may be lower.", "Without a U, the gap in r²SCAN+rVV10 of a compound with moments on an open d shell can be several times too narrow.", "With spin–orbit coupling a gap in r²SCAN+rVV10 is usually too narrow, so it needn't be nearer the real one than the gap without.", "r²SCAN+rVV10 can choose the wrong magnetic order, or give one to a crystal that really has none."], "caution": "Some of these results are doubtful; see the notes after them.", "values": {"has_imaginary_modes": true, "most_imaginary_frequency_cm-1": -77, "most_imaginary_at": "q = (1/2, 1/2, 1/2)", "highest_frequency_cm-1": 333, "optical_frequencies_at_gamma_cm-1": [-74, 22, 25, 39, 51, 63, 77, 78, 81, 98, 98, 106, 118, 125, 146, 155, 178, 181, 187, 192, 209, 216, 219, 235, 250, 254, 256, 264, 276, 283, 296, 303, 323], "highest_longitudinal_frequency_at_gamma_cm-1": 333, "frequencies_at_zone_boundary_cm-1": {"q = (1/2, 1/2, 1/2)": [-77, 49, 54, 58, 66, 69, 78, 81, 81, 91, 92, 96, 116, 124, 130, 139, 146, 147, 148, 174, 179, 181, 205, 217, 218, 229, 231, 235, 243, 246, 257, 266, 274, 290, 302, 306], "q = (1/2, 1/2, 0)": [-77, 50, 52, 58, 65, 72, 76, 80, 85, 89, 93, 96, 116, 125, 125, 135, 143, 148, 161, 170, 181, 183, 207, 217, 218, 228, 229, 235, 244, 245, 258, 264, 276, 290, 302, 306], "q = (0, 0, 1/2)": [-74, 17, 20, 20, 24, 35, 37, 39, 60, 77, 81, 89, 89, 102, 109, 118, 128, 145, 153, 178, 182, 186, 194, 208, 216, 220, 235, 253, 256, 264, 269, 276, 299, 302, 303, 331], "q = (1, 0, 1/2)": [-49, 28, 35, 37, 41, 42, 52, 61, 78, 80, 84, 93, 104, 111, 118, 121, 124, 162, 172, 172, 187, 196, 199, 207, 210, 239, 240, 256, 262, 262, 266, 281, 289, 298, 304, 322], "q = (1, 0, 0)": [-47, 19, 36, 38, 42, 43, 61, 63, 75, 84, 86, 92, 106, 106, 112, 120, 124, 163, 173, 177, 188, 193, 196, 207, 210, 238, 240, 254, 259, 265, 268, 287, 289, 296, 304, 322]}, "dispersion_cm-1": {"(ζ, 0, 0)": {"ζ = 0": [-74, 0, 0, 0, 23, 25, 39, 55, 77, 78, 81, 91, 98, 99, 106, 118, 137, 155, 178, 181, 187, 187, 209, 216, 219, 221, 235, 253, 254, 264, 273, 280, 283, 296, 303, 325], "ζ = 1/2*": [-37, 21, 27, 41, 42, 45, 49, 64, 66, 82, 84, 92, 93, 106, 116, 121, 141, 157, 161, 178, 188, 189, 199, 206, 216, 232, 241, 250, 257, 265, 270, 283, 286, 296, 303, 323], "ζ = 1": [-47, 19, 36, 38, 42, 43, 61, 63, 75, 84, 86, 92, 106, 106, 112, 120, 124, 163, 173, 177, 188, 193, 196, 207, 210, 238, 240, 254, 259, 265, 268, 287, 289, 296, 304, 322]}, "(0, ζ, 0)": {"ζ = 0": [0, 0, 0, 22, 23, 39, 51, 63, 64, 77, 78, 94, 98, 98, 106, 125, 146, 155, 178, 181, 187, 192, 209, 212, 216, 231, 250, 253, 254, 256, 264, 276, 283, 296, 303, 323], "ζ = 1/2*": [-42, 48, 53, 63, 69, 70, 73, 78, 84, 87, 102, 105, 113, 114, 131, 139, 141, 157, 162, 162, 179, 184, 193, 204, 222, 228, 232, 235, 241, 251, 259, 263, 276, 290, 301, 306], "ζ = 1": [-47, 19, 36, 38, 42, 43, 61, 63, 75, 84, 86, 92, 106, 106, 112, 120, 124, 163, 173, 177, 188, 193, 196, 207, 210, 238, 240, 254, 259, 265, 268, 287, 289, 296, 304, 322]}, "(0, 0, ζ)": {"ζ = 0": [-74, 0, 0, 0, 25, 27, 39, 52, 68, 77, 78, 81, 98, 102, 106, 118, 128, 147, 155, 178, 181, 187, 192, 209, 216, 219, 235, 254, 256, 264, 267, 283, 294, 303, 303, 331], "ζ = 1/4*": [-74, 11, 13, 20, 23, 26, 39, 48, 63, 77, 81, 83, 94, 103, 108, 118, 128, 146, 154, 178, 181, 186, 193, 208, 216, 220, 235, 254, 256, 264, 268, 280, 297, 303, 303, 331], "ζ = 11/24*": [-74, 17, 20, 20, 24, 33, 39, 39, 60, 77, 81, 88, 90, 102, 109, 118, 128, 145, 153, 178, 182, 186, 194, 208, 216, 220, 235, 253, 256, 264, 269, 276, 299, 302, 303, 331], "ζ = 1/2": [-74, 17, 20, 20, 24, 35, 37, 39, 60, 77, 81, 89, 89, 102, 109, 118, 128, 145, 153, 178, 182, 186, 194, 208, 216, 220, 235, 253, 256, 264, 269, 276, 299, 302, 303, 331]}}, "density_of_states": {"bin_width_cm-1": 20, "percent_of_modes": [0, 3, 9, 9, 10, 6, 6, 4, 7, 8, 7, 7, 7, 6, 4, 5, 1], "percent_imaginary": 1.1}, "mean_frequency_cm-1": null, "zero_point_energy_meV_per_atom": null, "vibrational_entropy_J_per_K_mol_atoms": null, "isochoric_heat_capacity_J_per_K_mol_atoms": null}, "structure": {"cell": {"a": 12.664, "b": 3.867, "c": 11.954, "beta": 104.56}, "sites": [["Mn", "2a", 0, 0, 0], ["Sb", "4i", 0.1232, 0, 0.4339], ["Sb", "4i", 0.3255, 0, 0.1546], ["S", "2d", 0, 0.5, 0.5], ["S", "4i", 0.0314, 0, 0.8047], ["S", "4i", 0.2545, 0, 0.6334], ["S", "4i", 0.3513, 0, 0.9545]], "relaxed_in": "r²SCAN+rVV10", "starting_structure": "a calculated one, made by putting other elements into a structure from the Materials Project or the Crystallography Open Database and relaxing it with the learned potential PET-OMat"}, "ground_state": {"method": "r²SCAN+rVV10", "program": "our DFT code", "energy_above_hull_meV_per_atom": 21, "magnetic_order": "antiferromagnetic"}, "notes_on_the_results": {"notes": ["For the interpolation, each force constant, apart from the dipoles' part, which is summed by Ewald's method, is shared among its pair's periodic images, with weights that fall as the seventh power of their distance, and the shares are then adjusted to meet Born and Huang's conditions of rotational invariance and zero stress. That leaves the modes at the superlattice's own wavevectors as they were calculated.", "There are imaginary modes at 8 of the 8 wavevectors that were calculated. The lowest calculated mode is 77i cm⁻¹ at q = (1/2, 1/2, 1/2). It has 55% of its kinetic energy on S and 45% on Sb. S moves furthest. So the crystal would distort at 0 K, unless zero-point motion prevents it. Heat can make such a structure stable, which harmonic phonons can't show.", "The sums over the modes don't count as values, since they need every mode to be real. With every imaginary mode, which is 1.1% of all, taken as a real one of the same size, the sums over the zone give a mean frequency of 162 cm⁻¹, a zero-point energy of 30.2 meV per atom, and at 298 K an entropy of 36.2 and a heat capacity of 23.4 J/(K·mol of atoms).", "The forces are those of its calculated antiferromagnetic order at 0 K.", "The dispersion's lines are in the reciprocal axes of the conventional cell, and run from Γ up to the wave that doubles the primitive cell. A point with * is interpolated, which is least sure for the lowest branches, and can make a real mode imaginary, or an imaginary one real. At ζ = 0 the longitudinal modes have their shift for that direction. On a superlattice under 10 Å across, a low mode with * can be off by half or more, as one was in our test of HfVGe. The moments make some equivalent directions unlike. Each line is only one of those, and its indices don't say which."]}, "run_times": {"this_property": ["Our DFT code, r²SCAN+rVV10 single point, 178 runs (spin-polarised): from 32 s to 1.9 min (both of those: 24 atoms, 120 k-points) on 16 vCPUs, summing to 4.0 h.", "Our DFT code, PBEsol+U single point, 2 runs (24 atoms, spin-polarised): 10 s (24 k-points) and 21 s (96 k-points) on 16 vCPUs (AMD EPYC).", "Our DFT code, PBEsol+U relaxation, 2 runs (24 atoms, spin-polarised): 28 s (90 k-points, 2 steps) and 48 s (40 k-points, 9 steps) on 16 vCPUs (AMD EPYC).", "Our DFT code, PBEsol+U single point with band energies, 3 runs (24 atoms, 90 k-points, spin-polarised): from 27 s (bands at 15 k-points) to 50 s (bands at 145 k-points) on 16 vCPUs (AMD EPYC), summing to 2.0 min.", "Our DFT code, PBEsol+U DFPT permittivity and Born charges with their ground state (24 atoms, 90 k-points, further k-points of its own for the field's response, spin-polarised): 14 min on 16 vCPUs (AMD EPYC).", "phonopy, phonon spectrum and thermal properties from given force constants (12 atoms): 4 s on 4 vCPUs (AMD EPYC).", "phonopy, phonon spectrum and thermal properties from given force constants (12 atoms): 41 s on 1 vCPU (Intel Xeon).", "phonopy, phonon density of states from given force constants (12 atoms): 12 s on 1 vCPU (Intel Xeon).", "phonopy, phonon dispersion from given force constants (12 atoms): 1 s on 1 vCPU (Intel Xeon).", "Together these used 68 vCPU-hours."]}}